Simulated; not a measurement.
{"fragment": "CH2CH(CH)O", "formula": "C3H4O", "face": "Ir(111)", "about": "Part of a network of reactions for the thermal atomic layer deposition of Ir on itself. The slab was cut from the crystal at rev-vdW-DF2's lattice (a = 3.859 Å), and is 11.1 Å thick, with its lowest 67% of atoms held. In rev-vdW-DF2's tests of this slab with Cl, CO and an adatom, a finer k-mesh than the energies' moved an energy of adsorption by up to 0.02 eV (1.0%), a wider cell (where the site was the same) by 0.05 eV (2.3%), and more held layers by 0.06 eV (2.9%), where the percentages are of those energies' mean size.", "method": "Plane-wave PAW DFT. rev-vdW-DF2 made the structures and vibrations, from starts that learned potentials proposed, and r²SCAN+rVV10, optB88-vdW and RPBE are single points on those structures. optB88-vdW is close kin to rev-vdW-DF2, so their agreement shows little, and RPBE has no dispersion, so it binds large fragments too weakly. A star marks what is adsorbed. Each fragment is alone in its cell on a clean face, where a film that grows is crowded and rough. Energies are electronic, with no zero-point energy unless they say so. The slab is Ir96, with its lowest 64 atoms held, in a cell of 1.03 nm² by 27.5 Å, with a dipole correction. Its k-mesh is 2×2 shifted for structures and 3×3 shifted for energies, which are extrapolated from a Gaussian smearing of 0.2 eV. Each energy had a search for lower electronic states. rev-vdW-DF2's also tested for a magnet, and the other methods have spin only where it found one. Free molecules and solids were relaxed in rev-vdW-DF2 too, in cells and meshes of their own, and each method has one cutoff for them and the slab. Atoms count as bonded within 1.22 times the sum of their covalent radii plus 0.1 Å, and hollows of different stacking aren't told apart. Wavenumbers are with the slab held still, so by the reduced mass the stretch of a bond to one of its atoms is too low, by up to about half where that atom is much the lighter.", "search": "The learned potential PET-MAD relaxed 112 starts, which were made by docking it at random sites. It then tried 64 changes to the lowest. Another learned potential relaxed 144 more starts. DFT relaxed 4 of the proposed structures.", "known_errors": ["Against 9 binding energies of H, O and small molecules on Ru, Rh and Ir, derived from measurements, the mean absolute error was 0.33 eV (29% of the mean size) in rev-vdW-DF2, 0.49 (43%) in r²SCAN+rVV10, 0.33 (29%) in optB88-vdW and 0.29 (25%) in RPBE. In rev-vdW-DF2, all of them were too strong. RPBE's error is mostly that of NH₃ and two alkanes, which it binds too weakly or not at all. In rev-vdW-DF2, 7 differences between them of over 0.2 eV (0.61 on average) were 25% off, and 100% had the right sign. So rev-vdW-DF2 missed our pass mark (0.2 eV and 25%, with differences under 50% off and 85% right in sign). Trends between faces are barely tested. No measured case had a halogen, a precursor or a large ligand, or was on Mo or a compound.", "A random 75 early fragments were searched again, about three times as hard and from another seed. In rev-vdW-DF2 that found a state over 0.1 eV lower (3% of a mean formation energy) in 6 of them, by at most 0.8 eV. The larger ones among them had had about 50 to 65 starts on PET-MAD, where later ones have 112."], "first_starts_that_became_something_else_on_PET-MAD": {"CH2C(CH)O* + H*": 16, "CH2CHCHO*": 9, "CH2CHO* + CH*": 8, "CH2CO* + CH* + H*": 4, "others": 10}, "formation_energy_eV": {"reaction": "3 CH4(g) + H2O(g) → CH2CH(CH)O* + 5 H2(g)", "rev-vdW-DF2": 3.43, "r²SCAN+rVV10": 3.62, "optB88-vdW": 3.4, "RPBE": 4.94, "range": "1.54 eV, 40% of their mean size (0.22 eV without RPBE)", "signs": "agree"}, "in_rev-vdW-DF2": {"bonded": "C to 1 Ir (×2); O to 1 Ir", "bonds_to_the_slab_Å": {"C1–Ir(s)": [1.88], "C5–Ir(s)": [2.12], "O8–Ir(s)": [1.98]}, "own_bonds_Å": {"C1–H2": 1.1, "C1–C3": 1.5, "C3–H4": 1.11, "C3–C5": 1.55, "C5–H6": 1.1, "C5–H7": 1.1, "C3–O8": 1.41}, "bader_charge_e": -0.5, "bader_charges_e": {"C1": -0.14, "H2": 0.07, "C3": 0.52, "H4": 0.03, "C5": -0.13, "H6": 0.02, "H7": 0.03, "O8": -0.9}, "work_function_eV": {"clean": 5.75, "with_it": 5.13}, "d_band_centre_of_the_bonded_atoms_when_clean_eV": -2.13, "largest_move_of_a_slab_atom_Å": 0.17, "wavenumbers_cm-1": "115 143 165 250 393 450 491 633 683 714 756 849 926 940 1040 1086 1172 1211 1282 1375 2868 2933 2982 2989", "poses_and_their_eV_above_it_on_the_structures_mesh": [["C to 1 Ir (×2); O to 1 Ir", 0.0], ["C to 2 Ir; C to 1 Ir; O to 1 Ir", 0.0], ["C to 2 Ir; C to 1 Ir; O to 2 Ir", 0.01], ["C to 2 Ir; C to 1 Ir; O to 1 Ir", 0.06]], "structure_Å": "C1 0.00 0.00 2.03; H2 -0.17 0.81 2.76; C3 0.12 -1.40 2.57; H4 0.26 -1.40 3.67; C5 -1.19 -2.13 2.20; H6 -2.06 -1.63 2.65; H7 -1.13 -3.16 2.59; O8 1.25 -2.07 2.05; Ir(s) -0.02 0.28 0.17; Ir(s) -1.42 -2.15 0.10; Ir(s) 1.38 -2.15 0.07"}, "run_times": ["a search for a fragment's poses with the learned potential PET-MAD (104 atoms): 959 s on 16 vCPUs (AMD EPYC).", "relaxations with a learned potential, and not DFT (104 atoms): 18 s on one shared H100.", "rev-vdW-DF2 relaxation of a slab, 5 runs (96 to 104 atoms): 58 to 206 s each on 16 vCPUs (AMD EPYC).", "rev-vdW-DF2 single point on a slab, with a search for lower electronic states, 4 runs (96 to 104 atoms): 30 to 858 s each on 16 vCPUs (AMD EPYC).", "r²SCAN+rVV10 single point on a slab, with a search for lower electronic states, 2 runs (96 to 104 atoms): 206 to 375 s each on 16 vCPUs (AMD EPYC).", "optB88-vdW single point on a slab, with a search for lower electronic states, 2 runs (96 to 104 atoms): 52 to 111 s each on 16 vCPUs (AMD EPYC).", "RPBE single point on a slab, with a search for lower electronic states, 2 runs (96 to 104 atoms): 39 to 73 s each on 16 vCPUs (AMD EPYC).", "rev-vdW-DF2 force constants of an adsorbate by finite differences in the DFT code, 2 runs (104 atoms): 775 to 824 s each on 16 vCPUs (AMD EPYC)."]}